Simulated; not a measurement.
{"formula": "ZnGe2Br6", "space_group": "C2/c", "property": "effective masses", "method": {"name": "r²SCAN+rVV10 without spin–orbit coupling or phonons, as the bare bands' conductivity masses, averaged over each edge's carriers at 300 K", "program": "The DFT code and BoltzTraP2 26.3.1", "known_error": "In our tests against HSE06 with spin–orbit coupling, r²SCAN's mean masses were 8% off for the electrons of 12 semiconductors and 13% off for the holes of nine, which were mostly too light."}, "notes": ["A carrier's mass is the harmonic mean over directions.", "The distance to the next band is the least at one k-point, among the states within 0.1 eV of the edge.", "Coordinates of k are in the reciprocal axes of the conventional cell.", "The remaining notes are on the crystal's structure and ground state.", "The gap of a halide in r²SCAN+rVV10 is typically 25 to 35% too narrow, by our tests."], "caution": "Some of these results are doubtful; see the notes after them.", "structure": {"cell": {"a": 12.418, "b": 17.17, "c": 5.78, "beta": 118.98}, "sites": [["Zn", "4e", 0, 0.1814, 0.25], ["Ge", "8f", 0.1457, 0.4025, 0.1716], ["Br", "8f", 0.1159, 0.0925, 0.6172], ["Br", "8f", 0.1319, 0.2518, 0.1265], ["Br", "8f", 0.1439, 0.4111, 0.6031]], "relaxed_in": "r²SCAN+rVV10", "starting_structure": "a calculated one from the Alexandria database"}, "values": {"electron_mass_mₑ": 0.5, "electron_masses_by_direction_mₑ": {"along c": 0.17, "normal to the bc plane": 8.9, "along b": 27}, "electron_density_of_states_mass_mₑ": 3.7, "effective_density_of_conduction_states_at_300_K_per_cm3": 1.8e+20, "conduction_bottom_at": "zone-boundary point k = (0.5, 0.5, −0.5)", "distance_to_the_next_conduction_band_eV": 0.0, "hole_mass_mₑ": 0.72, "hole_masses_by_direction_mₑ": {"at 4° from c": 0.42, "along b": 0.98, "at 4° from the normal to the bc plane": 1.3}, "hole_density_of_states_mass_mₑ": 1.2, "effective_density_of_valence_states_at_300_K_per_cm3": 3.2e+19, "valence_top_at": "near k = (0.57, 0, −0.52)", "distance_to_the_next_valence_band_eV": 0.1}, "ground_state": {"method": "r²SCAN+rVV10", "program": "dft", "energy_above_hull_meV_per_atom": 26, "magnetic_order": "none"}, "notes_on_the_results": {"notes": ["The conduction band comes within 0.02 eV of its bottom at a point near k = (0.57, 0, −0.52) too.", "A check of the slopes at some points suggests that the interpolation makes the electrons about 8% too heavy."]}, "run_times": {"this_property": ["r²SCAN+rVV10 single point with band energies, 6 runs (18 atoms, 24 k-points): from 12 s (bands at 33 k-points) to 44 s (bands at 320 k-points) on 16 vCPUs, summing to 3.1 min.", "r²SCAN+rVV10 single point with band energies (18 atoms, 24 k-points, bands at 2 k-points): 15 s on 4 vCPUs (Intel Xeon).", "BoltzTraP2, band interpolation and Boltzmann transport (18 atoms, 8 bands, 670 irreducible k-points): 15 s on 4 vCPUs (AMD EPYC).", "Together these used 51 vCPU-minutes."]}}